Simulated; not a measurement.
{"formula": "La3Mg2Al7", "space_group": "R-3m", "property": "plasma frequency and Fermi velocity", "method": {"name": "r²SCAN", "program": "The DFT code and BoltzTraP2 26.3.1", "known_error": "In our tests on 28 metals, its plasma frequencies missed the measured ones by 13% in the median and were mostly too high, most of all in the magnets Fe and FeSn, at 1.7 and 2.6 times the measured."}, "notes": ["BoltzTraP2 interpolated the bands from 663 irreducible k-points. The sums over the Fermi surface are at 300 K, without spin–orbit coupling. The plasma frequency is Drude's, unscreened. All electrons are taken to have one mean free path λ, which isn't calculated. Correlations that make electrons heavier are left out."], "values": {"plasma_frequency_eV": 2.98, "rms_fermi_velocity_1e5_m_per_s": 4.55, "resistivity_times_mean_free_path_1e-16_ohm_m2": 27.2, "lowest_plasma_frequency_eV": 2.83, "highest_plasma_frequency_eV": 3.05, "resistivity_times_mean_free_path_along_best_axis_1e-16_ohm_m2": 26.4, "resistivity_times_mean_free_path_along_worst_axis_1e-16_ohm_m2": 29.1}, "structure": {"cell": {"a": 5.774, "c": 27.456}, "sites": [["La", "3a", 0, 0, 0], ["La", "6c", 0, 0, 0.141], ["Mg", "6c", 0, 0, 0.3347], ["Al", "3b", 0, 0, 0.5], ["Al", "18h", 0.1644, 0.8356, 0.2485]], "relaxed_in": "r²SCAN", "starting_structure": "a calculated one from the Alexandria database"}, "ground_state": {"method": "r²SCAN", "program": "dft", "energy_above_hull_meV_per_atom": 13, "magnetic_order": "none"}, "notes_on_the_results": {"notes": ["The plasma frequency is 3.05 eV in the ab plane and 2.83 along c, with a root mean square of 2.98. On their own k-mesh, these sums have 0.36 states per eV and atom at the Fermi level.", "The resistivity times λ is 26.4 × 10⁻¹⁶ Ω m² in the ab plane and 29.1 along c, with a harmonic mean of 27.2."]}, "run_times": {"this_property": ["r²SCAN single point with band energies (12 atoms, 196 k-points, bands at 35 k-points): 15 s on 4 vCPUs (AMD EPYC).", "r²SCAN single point with band energies, 6 runs (12 atoms, 196 k-points): from 10 s (bands at 98 k-points) to 21 s (bands at 663 k-points) on 16 vCPUs (AMD EPYC), summing to 93 s.", "BoltzTraP2, band interpolation and Boltzmann transport, 4 runs (12 atoms, 6 bands): from 3 s (35 irreducible k-points) to 5 s (663 irreducible k-points) on 4 vCPUs (AMD EPYC), summing to 15 s.", "Together these used 27 vCPU-minutes."]}}